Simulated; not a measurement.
{"formula": "C12H12F12", "space_group": "P-1", "property": "band gap under pressure", "method": {"name": "r²SCAN+rVV10, from cells of slightly less and more volume with the shape and atoms relaxed, at 0 K", "program": "dft", "known_error": "In our tests of r²SCAN on nine mostly stiff crystals without moments, the gap's dE/d ln V was on average 1.0 eV from the measured one and its dE/dP 7 meV per GPa, though a soft crystal's error per GPa can be many times that."}, "notes": ["Its molecules, chains or layers are only weakly bound to one another, so the modulus, and any slope per GPa, is rough.", "The remaining notes are on the crystal's structure and ground state.", "In a crystal of molecules, the gap in r²SCAN+rVV10 was typically 35 to 45% narrower than by G₀W₀ in our tests."], "caution": "Some of these results are doubtful; see the notes after them.", "values": {"gap_slope_with_pressure_meV_per_GPa": -35.1, "gap_slope_with_log_volume_eV": 0.45, "least_direct_gap_slope_with_log_volume_eV": 0.06, "hydrostatic_bulk_modulus_GPa": 12.7}, "structure": {"cell": {"a": 6.142, "b": 6.43, "c": 8.797, "alpha": 71.19, "beta": 82.19, "gamma": 88.85}, "sites": [["C", "2i", 0.0604, 0.3869, 0.1615], ["C", "2i", 0.0768, 0.6378, 0.089], ["C", "2i", 0.1179, 0.7082, 0.9037], ["C", "2i", 0.2307, 0.6699, 0.3367], ["C", "2i", 0.2572, 0.7305, 0.1519], ["C", "2i", 0.3828, 0.7951, 0.4026], ["H", "2i", 0.0238, 0.3351, 0.2935], ["H", "2i", 0.0773, 0.292, 0.8735], ["H", "2i", 0.1222, 0.8869, 0.8519], ["H", "2i", 0.2191, 0.3191, 0.1316], ["H", "2i", 0.2786, 0.6508, 0.8659], ["H", "2i", 0.2591, 0.4948, 0.3893], ["F", "2i", 0.0188, 0.7134, 0.3916], ["F", "2i", 0.2704, 0.9547, 0.0848], ["F", "2i", 0.3203, 1.0011, 0.3828], ["F", "2i", 0.3775, 0.6928, 0.5636], ["F", "2i", 0.4086, 0.1999, 0.6658], ["F", "2i", 0.458, 0.6548, 0.1067]], "relaxed_in": "r²SCAN+rVV10", "starting_structure": "a measured one from the Crystallography Open Database"}, "ground_state": {"method": "r²SCAN+rVV10", "program": "dft", "energy_above_hull_meV_per_atom": 225, "band_gap_eV": 6.9, "magnetic_order": "none"}, "notes_on_the_results": {"notes": ["With 2% less and more volume (steps of 0.02 in ln V), and the shape and atoms relaxed, the pressure changes by +0.28 and −0.23 GPa, which is a bulk modulus of 12.7 GPa. Each 1% of volume changes a by 0.26%, b by 0.41% and c by 0.29%, and the angles too.", "The r²SCAN+rVV10 gap changes by −9 meV when squeezed and by +9 meV when stretched, so dE/d ln V is 0.45 eV and dE/dP is −35.1 meV per GPa.", "The least direct gap changes by −1 meV when squeezed and by +1 meV when stretched, so its dE/d ln V is 0.06 eV and its dE/dP is −4.5 meV per GPa.", "A slope of under 1 eV in the volume is within the method's error, so even its sign is unsure.", "The remaining notes are on the crystal's structure and ground state.", "Its volume ends 11% smaller than in the measured structure from which it began. The calculation leaves out thermal and zero-point expansion."]}, "run_times": {"this_property": ["r²SCAN+rVV10 relaxation in a fixed cell, 11 runs (36 atoms, 120 k-points): from 12 s (1 step) to 35 s (7 steps) on 16 vCPUs, summing to 4.4 min.", "r²SCAN+rVV10 single point with band energies, 3 runs (36 atoms, 36 k-points, bands at 84 k-points): 9 s each on 16 vCPUs (AMD EPYC), summing to 27 s.", "Together these used 78 vCPU-minutes."]}}